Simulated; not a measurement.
{"formula": "CaAuGaAl", "space_group": "C2/m", "property": "relaxed structure and formation energy", "method": {"name": "r²SCAN", "program": "our DFT code", "known_error": "On alloys and other crystals with few anions or none in our tests, it missed measured formation enthalpies by 0.05 eV per atom and volumes by 1.5% on average. Its competing phases and elements may have used any of our builds. Put on one zero, their energies agreed within 0.13 meV per atom in nine of ten, but about one magnetic run in fifty ended in another state."}, "notes": ["A learned potential took the relaxation's first steps, and DFT finished it. No distortion of lower symmetry was looked for, except any that an order of spins or orbitals brings, so the crystal may be unstable against one.", "The values with spin–orbit coupling rest on a further run, with no atom moved. All the others leave it out. In our tests on six compounds, our DFT code and VASP differed by 0.01 eV per atom on average in the coupling's effect on the formation energy.", "The hull is built from a list of measured and predicted phases of these elements, in the same method. Most of those were relaxed by a learned potential and then loosely by DFT, which in a few left the potential's cell as it was.", "In our tests the cohesive energies of 22 transition metals missed by 0.4 eV per atom on average, and a compound carries its elements' errors in proportion.", "The states at the Fermi level are averaged over about 0.1 eV.", "The formation energy is relative to fcc Ca, fcc Au, α-Ga and fcc Al.", "Our list of phases has no other structure of this formula, so none was compared."], "values": {"formation_energy_eV_per_atom": -0.63, "energy_above_hull_meV_per_atom": 47, "cohesive_energy_eV_per_atom": 3.61, "band_gap_eV": 0.0, "states_at_fermi_level_per_eV_per_atom": 0.27, "unenhanced_sommerfeld_coefficient_mJ_per_K2_per_mol_of_atoms": 0.63, "density_g_per_cm3": 7.03, "volume_Å3_per_atom": 19.72, "magnetic_order": "none", "formation_energy_with_spin_orbit_eV_per_atom": -0.651, "band_gap_with_spin_orbit_eV": 0.0, "states_at_fermi_level_with_spin_orbit_per_eV_per_atom": 0.28, "dimensions_of_bonding": 3, "is_polar": false, "nearest_neighbours_Å": {"Au–Al": 2.63, "Ga–Al": 2.67, "Ca–Au": 2.98}, "neighbours": {"Ca": "3 Au (1 at 2.98 and 2 at 3.11 Å), 5 Ga (2 at 3.05, 1 at 3.26 and 2 at 3.35 Å), 5 Al (2 at 3.17, 1 at 3.25 and 2 at 3.43 Å) and 1 Ca at 3.75 Å [1 more Au at 3.63 Å]", "Au": "3 Al (1 at 2.63 and 2 at 2.69 Å), 3 Ga (2 at 2.71 and 1 at 2.73 Å) and 3 Ca (1 at 2.98 and 2 at 3.11 Å)", "Ga": "1 Al at 2.67 Å, 3 Au (2 at 2.71 and 1 at 2.73 Å), 1 Ga at 2.74 Å and 5 Ca (2 at 3.05, 1 at 3.26 and 2 at 3.35 Å)", "Al": "3 Au (1 at 2.63 and 2 at 2.69 Å), 1 Ga at 2.67 Å, 3 Al (1 at 2.95 and 2 at 3.30 Å) and 5 Ca (2 at 3.17, 1 at 3.25 and 2 at 3.43 Å)"}, "lowest_mixture_of_other_formulas": [{"formula": "CaAuGaAl2", "space_group": "I4mm", "share_of_atoms": 0.625, "formation_energy_eV_per_atom": -0.617, "structure_is_from": "OQMD"}, {"formula": "CaAuGa", "space_group": "Imm2", "share_of_atoms": 0.375, "formation_energy_eV_per_atom": -0.776, "structure_is_by_analogy": true}], "energy_above_that_mixture_meV_per_atom": 47}, "structure": {"cell": {"a": 10.333, "b": 4.425, "c": 6.902, "beta": 90.87}, "sites": [["Ca", "4i", 0.0802, 0, 0.2585], ["Au", "4i", 0.2081, 0, 0.7508], ["Ga", "4i", 0.3721, 0, 0.4444], ["Al", "4i", 0.363, 0, 0.0575]], "relaxed_in": "r²SCAN", "before_relaxation": {"source": "a calculated one from the Open Quantum Materials Database", "space_group": "C2/m", "cell": {"a": 10.4, "b": 4.464, "c": 6.952, "beta": 90.61}, "sites": [["Ca", "4i", 0.08, 0, 0.2559], ["Au", "4i", 0.2088, 0, 0.7537], ["Ga", "4i", 0.3717, 0, 0.4461], ["Al", "4i", 0.3655, 0, 0.0577]]}}, "notes_on_the_results": {"notes": ["The CaAuGa in the mixture lies 7 meV per atom below a measured form, which is in space group Pnma (COD 1510615).", "No moments survive from a start with parallel spins."]}, "run_times": {"relaxation_and_ground_state": ["The learned potential PET-MAD, first guess at the structure, which DFT may not use (8 atoms): 12 s on 4 vCPUs (AMD EPYC).", "Our DFT code, r²SCAN single point, 3 runs (8 atoms): from 11 s (225 k-points, light settings) to 18 s (225 k-points, spin-polarised, light settings) on 4 vCPUs (AMD EPYC), summing to 41 s.", "Our DFT code, r²SCAN single point (8 atoms, 576 k-points): 11 s on 16 vCPUs (AMD EPYC).", "Our DFT code, r²SCAN relaxation, 2 runs (8 atoms): 9 s (240 k-points, 6 steps) and 16 s (576 k-points, 5 steps) on 16 vCPUs.", "Our DFT code, r²SCAN single point with band energies (8 atoms, 288 k-points, bands at 396 k-points): 9 s on 16 vCPUs (AMD EPYC).", "Our DFT code, r²SCAN single point with density of states (8 atoms, 144 k-points, 1,152-point k-mesh for the density of states): 10 s on 16 vCPUs (AMD EPYC).", "Our DFT code, r²SCAN+SOC single point with density of states (8 atoms, 144 k-points, 1,152-point k-mesh for the density of states): 34 s on 16 vCPUs (AMD EPYC).", "Together these used 27 vCPU-minutes."]}}